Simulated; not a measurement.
{"formula": "HfZrPd4Ga2", "space_group": "P-6m2", "property": "plasma frequency and Fermi velocity", "method": {"name": "r²SCAN", "program": "The DFT code and BoltzTraP2 26.3.1", "known_error": "In our tests on 28 metals, its plasma frequencies missed the measured ones by 13% in the median and were mostly too high, most of all in the magnets Fe and FeSn, at 1.7 and 2.6 times the measured."}, "notes": ["BoltzTraP2 interpolated the bands from 2112 irreducible k-points. The sums over the Fermi surface are at 300 K, without spin–orbit coupling. The plasma frequency is Drude's, unscreened. All electrons are taken to have one mean free path λ, which isn't calculated. Correlations that make electrons heavier are left out."], "structure": {"cell": {"a": 4.282, "c": 8.53}, "sites": [["Hf", "1a", 0, 0, 0], ["Zr", "1d", "1/3", "2/3", 0.5], ["Pd", "2g", 0, 0, 0.3354], ["Pd", "2h", "1/3", "2/3", 0.162], ["Ga", "2i", "2/3", "1/3", 0.2503]], "relaxed_in": "r²SCAN", "starting_structure": "a calculated one from the Open Quantum Materials Database"}, "values": {"plasma_frequency_eV": 4.63, "rms_fermi_velocity_1e5_m_per_s": 4.82, "resistivity_times_mean_free_path_1e-16_ohm_m2": 12.4, "lowest_plasma_frequency_eV": 3.49, "highest_plasma_frequency_eV": 5.11, "resistivity_times_mean_free_path_along_best_axis_1e-16_ohm_m2": 10.7, "resistivity_times_mean_free_path_along_worst_axis_1e-16_ohm_m2": 18.1}, "ground_state": {"method": "r²SCAN", "program": "dft", "energy_above_hull_meV_per_atom": 29, "magnetic_order": "none"}, "notes_on_the_results": {"notes": ["The plasma frequency is 5.11 eV in the ab plane and 3.49 along c, with a root mean square of 4.63. On their own k-mesh, these sums have 0.60 states per eV and atom at the Fermi level.", "The resistivity times λ is 10.7 × 10⁻¹⁶ Ω m² in the ab plane and 18.1 along c, with a harmonic mean of 12.4."]}, "run_times": {"this_property": ["r²SCAN single point with band energies, 2 runs (8 atoms, 405 k-points): 14 s (bands at 64 k-points) and 19 s (bands at 135 k-points) on 4 vCPUs (AMD EPYC).", "r²SCAN single point with band energies, 8 runs (8 atoms, 405 k-points): from 15 s (bands at 320 k-points) to 28 s (bands at 1,056 k-points) on 16 vCPUs (AMD EPYC), summing to 2.4 min.", "BoltzTraP2, band interpolation and Boltzmann transport, 5 runs (8 atoms, 5 bands): from 7 s (64 irreducible k-points) to 52 s (2,112 irreducible k-points) on 4 vCPUs (AMD EPYC), summing to 86 s.", "Together these used 47 vCPU-minutes."]}}